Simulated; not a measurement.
{"formula": "K4Np3PuS8", "space_group": "R-3m", "property": "band gap", "method": {"name": "HSE06, without phonons or spin–orbit coupling", "program": "dft", "known_error": "We have no test on such magnets, and in our tests on four magnetic dioxides of actinides HSE06 missed the measured gap by 0.3 eV on average."}, "notes": ["Whether the gap is direct is left open, since the calculated cell is nearly 4 copies of a smaller one, whose bands it folds together.", "Spin–orbit coupling, which is left out, splits a partly filled f shell, and may change this gap markedly.", "The remaining notes are on the crystal's structure and ground state.", "A partly filled 5f shell has several states in r²SCAN, and a calculation can end in one that is up to 0.1 eV per atom above the lowest, with another gap and another ranking of the magnetic orders.", "The ground state's moments on neptunium and plutonium are the spins alone, without the orbital moments that spin–orbit coupling brings. The real moments on neptunium and plutonium, and their order, may be quite different, or they may vanish.", "r²SCAN puts the filled 5f levels of neptunium and plutonium too high and the empty ones too low, so the real gap may be much wider than r²SCAN's.", "r²SCAN+rVV10 can choose the wrong magnetic order, or give one to a crystal that really has none."], "caution": "The crystal's structure or ground state is in some doubt; see the notes after the results.", "values": {"band_gap_eV": 1.4, "gap_type": null, "least_direct_gap_eV": null, "band_gap_with_spin_orbit_eV": null}, "structure": {"cell": {"a": 8.288, "c": 21.755}, "sites": [["K", "3a", 0, 0, 0], ["K", "9e", 0.5, 0, 0], ["Np", "9d", 0.5, 0, 0.5], ["Pu", "3b", 0, 0, 0.5], ["S", "6c", 0, 0, 0.2363], ["S", "18h", 0.1667, 0.8333, 0.0976]], "relaxed_in": "r²SCAN+rVV10", "starting_structure": "a calculated one from the Alexandria database"}, "ground_state": {"method": "r²SCAN+rVV10", "program": "dft", "energy_above_hull_meV_per_atom": 0, "band_gap_eV": 0.39, "band_gap_with_spin_orbit_eV": 0.3, "magnetic_order": "ferromagnetic", "kind_of_order_is_decided_in_this_method": false}, "notes_on_the_results": {"notes": ["HSE06 with spin–orbit coupling isn't set up here for magnets. The change that the coupling makes in r²SCAN+rVV10 would leave a gap of 1.31 eV, but what it does to this partly filled shell there needn't hold in HSE06.", "The remaining notes are on the crystal's structure and ground state.", "The magnetic order is undecided, since an order that lay near or below parallel spins in rougher runs has no final run on this structure."]}, "run_times": {"this_property": ["HSE06 single point with band energies, 2 runs (16 atoms, 16 k-points, bands at 5 k-points, spin-polarised): 12 to 20 min each on 16 vCPUs (Intel Xeon).", "PBEsol+U single point, 2 runs (16 atoms, 6 k-points, spin-polarised): 27 s to 3.7 min each on 4 vCPUs (Intel Xeon).", "PBEsol+U search for the lowest filling of the orbitals (16 atoms, 6 k-points, spin-polarised, light settings): 4.3 min on 4 vCPUs (Intel Xeon).", "Together these used 9.1 vCPU-hours."]}}